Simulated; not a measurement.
{"formula": "Pt5ZnTe", "space_group": "P4/mmm", "property": "Bader charges", "method": {"name": "r²SCAN, with Bader's analysis of the density", "program": "our DFT code", "known_error": "In our tests on over 100 crystals, our DFT code's and VASP's mean charges of an element differed by 0.01 e in the median, and by about 0.3 e at most, in perchlorates, where our DFT code's match a calculation with all the electrons."}, "notes": ["A Bader charge is not an oxidation state: in a salt it's usually smaller, and in an alloy it also counts how the atoms share the space.", "Our own script averages the atoms' charges, and gives any maximum of the density on a bond between two like atoms of a non-metal or metalloid to those atoms.", "Electrons between the atoms, as in an electride, count as an atom's unless the density has a maximum there.", "The values leave out spin–orbit coupling."], "values": {"mean_charges_e": {"Pt": -0.29, "Zn": 0.83, "Te": 0.62}, "mean_basin_volumes_Å3": {"Pt": 17.9, "Zn": 9.8, "Te": 18.6}}, "structure": {"cell": {"a": 3.962, "c": 7.51}, "sites": [["Pt", "1a", 0, 0, 0], ["Pt", "4i", 0, 0.5, 0.2548], ["Zn", "1c", 0.5, 0.5, 0], ["Te", "1b", 0, 0, 0.5]], "relaxed_in": "r²SCAN", "starting_structure": "a calculated one from the Open Quantum Materials Database"}, "ground_state": {"method": "r²SCAN", "program": "our DFT code", "energy_above_hull_meV_per_atom": 47, "magnetic_order": "none"}, "run_times": {"this_property": ["Our DFT code, r²SCAN single point with Bader charges (7 atoms, 810 k-points): 21 s on 4 vCPUs (AMD EPYC)."]}}